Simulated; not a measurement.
{"material": "amorphous Ge₃₈In₁₀Se₅₂", "family": "infrared chalcogenide glasses", "design": {"base": "Se", "second": "Ge", "second_percent": 38, "third": "In", "third_percent": 10, "fourth": null, "fourth_percent": 0}, "nominal_atomic_percent": {"Ge": 38.0, "In": 10.0, "Se": 52.0}, "method": "One cell of this glass, which learned potentials quenched from the melt and DFT then relaxed. One cell's values scatter about the glass's. The melts were cooled under a load, which was chosen to bring six trial glasses near their measured densities. So fast a quench leaves more disorder than a real glass has, and the composition may really crystallise or unmix. VASP then calculated the cells in r²SCAN+rVV10 at one k-point, without spin. A cell counts as relaxed if no force is over 0.15 eV/Å. A learned potential proposes how the ions follow a strain or a field, and directions in which it slides are pinned. That can leave one cell's modulus a fifth too high. The moduli are Voigt's averages, an upper bound. Neighbours are counted within 0.4 Å of the sum of their covalent radii but not across four-membered rings, and their means are over the atoms. The mean bond length averages each kind of bond's median. The formation energy is from the elements' crystals and molecules, whose runs had their own cutoff and k-meshes, with no correction. The electrons' responses are plain r²SCAN's. The spectrum is of independent electrons on a finer mesh, with the empty bands raised by HSE06's shift. Tauc's line is fitted where α is 100,000 to 400,000 per cm. The index is at 1550 nm, from that spectrum alone. The index leaves out the defects' absorption, below the Tauc gap or under 0.25 eV in r²SCAN. A nearly gapless cell's index can be a fifth from the others'.", "check_against_measurements": {"summary": "Against measurements on chalcogenide films and glasses, this method's mean error, and its root-mean-square error in a change, were: density 3% low and 4% (32 cases, and 1 with no value); Young's modulus 14% low and 20% (32 cases); index 7% high and 11% (18 cases); dielectric constant κ 4% high and 24% (8 cases, and 2 with no value); Tauc gap 22% low and 29% (27 cases). Over amorphous materials of all sorts, they were 1% high and 2% for 50 bond lengths, and 1% high and 13% for 53 coordination numbers. Between like materials the Tauc gap did no better than predicting no change. There were too few cases to judge dielectric constant κ. No formation energy or thermal conductivity was compared.", "properties": {"density": {"bar": "met", "least_change_taken_as_resolved": "10%"}, "Young's modulus": {"bar": "missed, with an error in a change of 20%, against a bar of 13% and 44% for predicting no change", "least_change_taken_as_resolved": "22%"}, "refractive index": {"bar": "missed, with an error in a change of 11%, against a bar of 3.5% and 22% for predicting no change", "least_change_taken_as_resolved": "13%"}, "mean bond length": {"bar": "missed, with an error in a change of 2.7% among films, against a bar of 2% and 22% for predicting no change", "least_change_taken_as_resolved": "4%"}, "mean coordination number": {"bar": "missed, with an error in a change of 13% (15% among films), against a bar of 10% and 69% for predicting no change", "least_change_taken_as_resolved": "17%"}}, "failed": {"Tauc gap, between like materials": "an error in a change of 29%, against a bar of 9% and 24% for predicting no change"}}, "atoms_in_the_cell": {"Ge": 38, "In": 10, "Se": 52}, "density_g_per_cm3": 4.986, "youngs_modulus_gpa": 30.899, "mean_coordination": 3.02, "mean_bond_length_angstrom": 2.545, "formation_energy_ev_per_atom": -0.234, "static_dielectric_constant": 22.582, "refractive_index": 3.363, "tauc_gap_ev": 0.911, "bulk_modulus_gpa": 24.496, "shear_modulus_gpa": 11.979, "electronic_dielectric_constant": 10.499, "hse06_gap_between_levels_at_gamma_ev": 1.174, "failures": [], "structure_from_the_learned_potential": {"cubic_cell_side_angstrom": 13.864, "positions_angstrom": {"Ge": [[0.422, 5.122, 3.005], [2.763, 3.889, 5.629], [12.726, 3.216, 5.655], [2.364, 12.781, 4.702], [11.705, 6.273, 0.335], [4.31, 9.572, 6.837], [12.224, 9.337, 0.216], [5.058, 3.082, 11.606], [13.269, 6.725, 12.29], [3.882, 10.694, 4.662], [3.714, 1.913, 1.278], [13.211, 1.21, 9.968], [11.946, 12.555, 3.606], [9.439, 6.289, 10.357], [1.345, 12.215, 0.789], [7.272, 3.141, 8.58], [2.411, 7.88, 6.995], [2.959, 11.581, 11.59], [3.484, 0.908, 9.98], [11.871, 10.949, 5.681], [3.444, 7.156, 3.378], [5.681, 7.942, 2.701], [13.769, 9.008, 7.88], [7.624, 5.967, 0.31], [6.441, 12.853, 8.151], [11.027, 3.399, 8.197], [7.414, 6.712, 3.97], [2.552, 5.481, 1.657], [10.295, 8.378, 7.216], [5.782, 0.816, 4.757], [4.902, 5.841, 8.804], [13.695, 12.767, 12.626], [4.574, 11.268, 8.573], [11.907, 6.857, 10.241], [7.546, 2.05, 1.369], [7.756, 5.071, 11.786], [1.676, 8.854, 0.925], [6.525, 6.226, 6.325]], "In": [[8.944, 9.306, 12.305], [10.774, 3.669, 2.603], [10.755, 0.918, 12.094], [6.592, 12.316, 11.677], [8.059, 10.128, 4.769], [0.582, 2.409, 0.32], [9.262, 12.05, 0.669], [0.314, 13.535, 6.363], [9.037, 2.296, 5.375], [1.486, 5.419, 9.679]], "Se": [[5.576, 1.144, 8.519], [5.778, 0.41, 2.365], [11.761, 3.064, 10.687], [5.442, 5.649, 11.29], [8.434, 0.326, 13.278], [12.279, 0.324, 0.293], [8.262, 8.335, 10.054], [13.315, 2.887, 3.094], [13.749, 10.476, 1.82], [9.177, 1.629, 7.924], [6.574, 8.748, 6.779], [7.195, 12.969, 5.806], [10.925, 11.01, 12.723], [9.386, 7.982, 4.135], [4.39, 13.632, 12.199], [7.839, 4.876, 2.428], [11.785, 0.378, 5.44], [0.627, 1.7, 8.063], [13.071, 5.816, 8.454], [8.209, 12.402, 9.667], [9.278, 5.24, 8.25], [4.039, 6.203, 5.631], [7.7, 2.772, 11.164], [7.159, 10.661, 13.662], [3.609, 0.715, 5.661], [10.942, 4.048, 0.046], [10.526, 4.501, 5.084], [1.019, 0.906, 11.662], [3.564, 3.695, 3.07], [0.273, 8.954, 12.457], [12.455, 6.713, 2.55], [5.848, 10.363, 3.105], [13.149, 11.505, 7.673], [1.067, 5.08, 12.225], [9.504, 1.396, 2.927], [12.46, 8.516, 5.798], [1.675, 13.735, 2.613], [5.746, 7.446, 0.362], [3.059, 7.53, 9.4], [3.304, 3.938, 8.611], [5.173, 3.556, 0.098], [2.205, 9.144, 3.908], [9.492, 11.934, 3.208], [6.522, 2.995, 5.278], [4.96, 10.255, 10.718], [9.704, 10.843, 6.824], [11.643, 13.337, 10.085], [11.734, 9.103, 9.457], [0.597, 5.327, 5.423], [9.547, 7.532, 0.375], [2.638, 12.551, 8.887], [3.252, 10.747, 0.427]]}}, "structure_relaxed_by_dft": {"cubic_cell_side_angstrom": 13.871, "positions_angstrom": {"Ge": [[0.406, 5.001, 3.09], [2.713, 3.826, 5.756], [12.553, 3.176, 5.769], [2.111, 12.655, 4.566], [11.784, 6.39, 0.38], [4.192, 9.73, 6.611], [12.383, 9.471, 0.282], [5.067, 3.295, 11.494], [13.318, 6.882, 12.337], [4.042, 10.821, 4.321], [3.581, 1.613, 1.49], [13.229, 1.448, 9.987], [11.959, 12.708, 3.688], [9.475, 6.402, 10.397], [1.472, 12.382, 0.621], [7.146, 3.192, 8.48], [2.285, 8.052, 6.914], [2.992, 11.629, 11.593], [3.508, 0.971, 10.045], [11.954, 11.011, 5.669], [3.646, 6.957, 3.349], [5.992, 7.625, 2.859], [13.75, 9.149, 7.981], [6.881, 5.303, 0.282], [6.449, 12.837, 8.092], [10.883, 3.46, 8.229], [7.662, 6.254, 4.233], [2.559, 5.191, 1.72], [10.321, 8.221, 6.884], [5.657, 0.651, 4.811], [4.714, 6.063, 8.846], [13.755, 12.888, 12.466], [4.473, 11.341, 8.456], [11.917, 6.982, 10.293], [7.49, 1.963, 1.397], [7.826, 5.162, 11.822], [1.808, 8.994, 1.041], [6.321, 6.301, 6.787]], "In": [[9.077, 9.226, 12.499], [10.759, 3.489, 2.592], [10.764, 0.962, 12.051], [6.65, 12.239, 11.611], [8.106, 10.044, 4.813], [0.275, 2.687, 0.31], [9.407, 12.181, 0.602], [0.273, 0.029, 6.291], [9.071, 1.908, 5.411], [1.385, 5.511, 9.666]], "Se": [[5.553, 1.125, 8.487], [5.67, 0.269, 2.403], [11.652, 3.206, 10.729], [5.461, 5.834, 11.175], [8.449, 0.356, 13.135], [12.299, 0.324, 0.239], [8.272, 8.43, 10.182], [13.302, 2.74, 3.239], [0.042, 10.757, 1.824], [9.09, 1.682, 8.112], [6.449, 8.825, 6.9], [7.277, 12.935, 5.745], [11.031, 11.021, 12.698], [9.491, 7.873, 4.234], [4.487, 13.665, 12.19], [7.951, 4.628, 2.309], [11.432, 0.376, 5.671], [0.605, 2.013, 8.108], [12.979, 5.887, 8.462], [8.231, 12.349, 9.565], [9.218, 5.359, 8.273], [3.92, 6.21, 5.742], [7.585, 2.88, 11.077], [7.259, 10.727, 13.68], [3.477, 0.47, 5.723], [11.322, 4.033, 0.094], [10.339, 4.329, 5.073], [1.036, 1.135, 11.685], [3.524, 3.467, 3.21], [0.315, 9.107, 12.402], [12.536, 6.681, 2.63], [6.105, 10.049, 3.057], [13.236, 11.635, 7.608], [1.123, 5.232, 12.24], [9.436, 1.179, 2.79], [12.618, 8.62, 5.775], [1.703, 0.084, 2.476], [5.952, 7.469, 0.453], [2.925, 7.691, 9.352], [3.33, 4.076, 8.695], [5.093, 3.693, 0.059], [2.427, 9.003, 3.706], [9.938, 11.387, 2.99], [6.547, 2.786, 5.276], [4.944, 10.29, 10.607], [9.768, 10.756, 6.787], [11.734, 13.5, 10.004], [11.682, 9.184, 9.441], [0.586, 5.256, 5.498], [9.574, 7.291, 0.326], [2.568, 12.651, 8.991], [3.392, 10.886, 0.484]]}}, "run_times": ["melt and quench on a learned NEP in LAMMPS, and an anneal on PET-MAD-S 1.6, 6 runs (100 atoms): 767 to 816 s each on 4 vCPUs (Intel Xeon).", "r²SCAN+rVV10 relaxation in VASP, 6 runs (100 atoms): 419 to 1,007 s each on 16 vCPUs (AMD EPYC, Intel Xeon).", "r²SCAN response to a field in VASP, 4 runs (100 atoms): 1,548 to 4,088 s each on 16 vCPUs (AMD EPYC).", "r²SCAN+rVV10 force constants in VASP, 4 runs (100 atoms): 353 to 699 s each on 16 vCPUs (AMD EPYC, Intel Xeon).", "r²SCAN+rVV10 elastic constants in VASP, 6 runs (100 atoms): 676 to 1,007 s each on 16 vCPUs (AMD EPYC, Intel Xeon).", "HSE06 levels in VASP, 4 runs (100 atoms): 145 to 187 s each on 16 vCPUs (AMD EPYC, Intel Xeon).", "r²SCAN optical spectrum in VASP, 4 runs (100 atoms): 354 to 634 s each on 16 vCPUs (AMD EPYC, Intel Xeon)."]}